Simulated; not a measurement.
{"formula": "Zr2MnFe3", "space_group": "R-3m", "property": "optical response and colour of a metal", "method": {"name": "r²SCAN", "program": "dft", "known_error": "In our tests on 21 metals, its reflectance near 633 nm missed the measured one by 4 percentage points in the median, but by 19 to 28 in copper, TiN and AuAl₂, and in an earlier test by 38 in VN."}, "notes": ["The spectrum is that of independent particles, without local fields or spin–orbit coupling. The free electrons' damping isn't calculated, but taken as 0.1 eV. The transitions between bands are smeared by 0.1 eV, and their lifetimes, which would smooth peaks and dips, are left out.", "A reflectance is a flat surface's at normal incidence, and the colour is that of its mirror reflection in daylight. They and ε are means over polarisations. The film is free-standing and has that mean ε, and the sunlight is AM1.5G. The sphere is far smaller than the wavelength, and a value for a range is a mean over photon energy.", "These are the figures of the magnetic order that is given, and can change much with that order. The plasma energy and colour can be far off if the moments are false.", "The lowest plasmon is taken as the first energy at which ε₁ rises through zero with an ε₂ under 2, or under 5 if that zero is sharp. The strongest peak of energy loss can lie far higher. Over 8 eV ε₁ often grazes zero, so the plasmon can be many eV wide, and another zero could have counted. Its energy hasn't been tested against measurement.", "The remaining notes are on the crystal's structure and ground state.", "r²SCAN puts the magnetic metals Cr, Fe and Co too low in energy beside many of their compounds, so one that has been made can seem unstable, most of all where that element is among its competing phases.", "r²SCAN can give a metal moments that are too large, or that the real one lacks, and can choose the wrong order."], "values": {"unscreened_plasma_energy_of_free_electrons_eV": 3.12, "least_unscreened_plasma_energy_over_polarisations_eV": 2.98, "polarisation_of_plasmon_and_onset": "none, as they are those of the mean ε", "lowest_plasmon_eV": 9.37, "interband_onset_eV": null, "reflectance_percent": {"450 nm": 55, "550 nm": 60, "633 nm": 60, "650 nm": 60}, "permittivity_at_633_nm": {"ε1": -0.6, "ε2": 29}, "interband_ε2": {"0.5 eV": 40, "0.75 eV": 45, "1 eV": 46, "1.25 eV": 35, "1.5 eV": 35, "2 eV": 28, "3 eV": 15, "5 eV": 10}, "plasmonic_quality_−ε1/ε2_at_633_nm": 0.02, "colour_CIELAB": {"L*": 81, "a*": -2, "b*": 4, "C*": 4}, "sunlight_absorbed_by_an_opaque_piece_percent": 41, "daylight_through_a_10_nm_film_percent": 16, "width_of_hyperbolic_range_eV": 0.0, "absorption_of_a_small_sphere_in_water_um2_per_um3": {"400 to 700 nm": 13, "700 to 1350 nm": 3.6}, "mean_interband_ε2_from_800_to_2500_nm": 40}, "structure": {"cell": {"a": 5.002, "c": 12.563}, "sites": [["Zr", "6c", 0, 0, 0.3756], ["Mn", "3a", 0, 0, 0], ["Fe", "9d", 0.5, 0, 0.5]], "relaxed_in": "r²SCAN", "starting_structure": "a calculated one from the Materials Project"}, "ground_state": {"method": "r²SCAN", "program": "dft", "energy_above_hull_meV_per_atom": 5, "magnetic_order": "ferrimagnetic"}, "notes_on_the_results": {"notes": ["The free electrons' plasma energy is 3.12 eV (3.2 across c and 3.0 along c). The mean ε₁ first rises through zero at 0.42 eV, but with an ε₂ of 52 that is too damped to count as a plasmon. The lowest zero that is sharp, or has little loss, is the plasmon at 9.37 eV.", "Up to 8 eV, the mean ε₂ of the transitions between bands has a local peak of 49 at 0.9 eV. It is already over 1 at 0.3 eV, the lowest energy that is looked at, so no onset is given. A clear window, in which it stays under 1 just above the plasmon, is looked for only where the plasmon lies under 5 eV.", "The absorption of a small sphere of it in water has no strong, clear peak between 0.5 and 5 eV, but rises to 51 μm² per μm³ by 5 eV. The sphere's plasmon needs ε₁ near −3.5 and a small ε₂.", "From 3.10 eV to 3.41 eV, ε₁ is negative for one polarisation and positive for another, and that is the widest of several such stretches. But to count as hyperbolic it has to be larger in size than ε₂ in both, and no such range is 0.05 eV wide. Within that stretch it comes nearest at 3.28 eV, where ε is −1.9 + 15i across c and 0.94 + 15i along c."]}, "run_times": {"this_property": ["r²SCAN single point with independent-particle optics (6 atoms, 1,024 k-points, 109 bands, k·p interpolation between the k-points, spin-polarised): 2.7 min on 4 vCPUs (AMD EPYC)."]}}